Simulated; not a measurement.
{"formula": "Ti3FeB7", "space_group": "Cmcm", "property": "orbital make-up of the electronic states", "method": {"name": "r²SCAN, with Löwdin's projections of the states", "program": "our DFT code", "known_error": "In our tests on 61 crystals, our DFT code and VASP agreed within 0.05 eV on a centre and 1 point on a share nine times in ten, but another choice of orbitals often changes a share by 10 to 60% of itself, and typically moves a centre by 0.1 eV, or by 0.3 for an early metal's d and 0.7 for a metal's p."}, "notes": ["Our DFT code projects the states on free atoms' orbitals, made orthogonal by Löwdin's method, and our own script averages over energy, so counts and shares are approximate.", "A shell's centre is the mean energy of the middle 80% of its filled states, over all its element's atoms, and its marks are the means around their 10% and 90% points. Its count includes its share of the bonds, so a formally empty shell has one too.", "Energies are from the Fermi level, and states are counted down to −12 eV, or −17 for Ti 3d and B 2p. A shell may have gaps between its marks, so its centre is a mean and needn't be a level. Weight in a distant band can pull a mark far out, and the centre too.", "Densities of states are of both spins, and are converged to about 5%, except beside narrow peaks and in dips. Those at the Fermi level are averaged over about 0.1 eV, so beside a steep edge they take in its tail.", "The rest of the states lies in shells that aren't named, such as most elements' outer s, or in no orbital, as between the atoms. Most metals' empty p shells aren't projected on, so their neighbours' counts and shares take in part of that weight.", "The remaining notes are on the crystal's structure and ground state.", "r²SCAN puts the magnetic metals Cr, Fe and Co too low in energy beside many of their compounds, so one that has been made can seem unstable, most of all where that element is among its competing phases."], "structure": {"cell": {"a": 3.088, "b": 14.058, "c": 8.671}, "sites": [["Ti", "4c", 0, 0.2477, 0.25], ["Ti", "8f", 0, 0.1068, 0.5515], ["Fe", "4c", 0, 0.0476, 0.25], ["B", "4c", 0, 0.4338, 0.25], ["B", "8f", 0, 0.2722, 0.5325], ["B", "8f", 0, 0.3678, 0.6513], ["B", "8f", 0, 0.486, 0.5943]], "relaxed_in": "r²SCAN", "starting_structure": "a calculated one from the Alexandria database"}, "values": {"filled_shells": {"Ti 3d": {"electrons_per_atom": 2.8, "centre_eV": -2.92, "lower_mark_eV": -7.5, "upper_mark_eV": -0.5}, "Fe 3d": {"electrons_per_atom": 6.8, "centre_eV": -2.62, "lower_mark_eV": -5.9, "upper_mark_eV": -0.6}, "B 2p": {"electrons_per_atom": 2.6, "centre_eV": -5.3, "lower_mark_eV": -10.2, "upper_mark_eV": -2.4}}, "states_at_the_fermi_level_per_eV_per_atom": 0.33, "mean_states_per_eV_per_atom_in_ranges_from_the_fermi_level": {"−1.5 to 0 eV": 0.32, "−0.3 to 0 eV": 0.38, "0 to 0.3 eV": 0.3, "0 to 1.5 eV": 0.33}, "shares_at_the_fermi_level_percent": {"Ti 3d": 51, "Fe 3d": 32, "B 2p": 15, "the rest": 2}, "states_at_the_fermi_level_per_eV_per_atom_of_its_element": {"Ti 3d": 0.62, "Fe 3d": 1.17, "B 2p": 0.079}}, "ground_state": {"method": "r²SCAN", "program": "our DFT code", "energy_above_hull_meV_per_atom": 122, "magnetic_order": "none"}, "notes_on_the_results": {"notes": ["Within 1.5 eV of the Fermi level the density of states, per eV and atom and averaged over about 0.1 eV, is highest (0.57) at +1.45 eV. Within 1.5 eV of the Fermi level it is lowest (0.20) at −0.70 eV."]}, "run_times": {"this_property": ["Our DFT code, r²SCAN single point with density of states (22 atoms, 576 k-points, 3,872-point k-mesh for the density of states): 61 s on 16 vCPUs (AMD EPYC)."]}}